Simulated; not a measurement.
{"formula": "GaH2(BH4)", "space_group": "C2/c", "property": "Seebeck coefficient against doping and temperature", "of": {"carriers": "electrons"}, "method": {"name": "Boltzmann equation at a constant relaxation time, on HSE06's bands with spin–orbit coupling, as our own script fitted them to its levels and r²SCAN's", "program": "The DFT code and BoltzTraP2 26.3.1", "known_error": "In our only tests with gaps over 1 eV in r²SCAN, on three oxides and TiCoSb, whose gaps reach 2.2 eV, it fell short of all 14 measured coefficients, typically by a third."}, "notes": ["BoltzTraP2 interpolated the bands from 182 k-points that symmetry leaves distinct, and misses further points near the edges by about 3 meV.", "Each mass is that of one parabolic band with as many electrons and the same conductivity or Seebeck coefficient.", "The values without an axis are for grains of all orientations side by side. In so low a symmetry the axes are the conductivity's principal ones, which are found anew at each doping and temperature.", "While one sign of carrier conducts, the coefficient depends on how the relaxation time changes with energy, and not on its length. The second set of values has scattering in proportion to the density of states, which in doped crystals missed measurements by more, nearly always falling short, and sometimes had the wrong sign.", "The highest power factor is sought among the dopings of 10¹⁷ to 10²¹ per cm³ that give the coefficient the carriers' own sign, and leave the Fermi level within 0.5 eV of the gap.", "Doping only moves the Fermi level in the static crystal's bands, which is crude at 10²¹ per cm³. Phonon drag and polarons are left out, and whether the crystal can be so doped or so heated isn't calculated.", "The remaining notes are on the crystal's structure and ground state.", "The gap in r²SCAN+rVV10 is typically 20 to 30% too narrow, by our tests."], "values": {"net_doping_per_cm3": [1e+18, 1e+19, 1e+20, 1e+21], "seebeck_coefficient_microvolt_per_K": {"300 K": [-487, -296, -151, -58], "600 K": [-631, -434, -250, -99], "900 K": [-696, -498, -304, -127]}, "seebeck_coefficient_with_scattering_by_density_of_states_microvolt_per_K": {"300 K": [-399, -207, -49, -12], "600 K": [-514, -318, -137, -32], "900 K": [-591, -393, -203, -56]}, "seebeck_coefficient_by_axis_microvolt_per_K": {"best conducting": {"300 K": [-488, -297, -162, -65], "600 K": [-651, -454, -270, -106], "900 K": [-712, -514, -318, -132]}, "second": {"300 K": [-498, -307, -152, -37], "600 K": [-614, -417, -229, -71], "900 K": [-670, -472, -278, -101]}, "third": {"300 K": [-459, -266, -109, -80], "600 K": [-595, -399, -222, -131], "900 K": [-695, -498, -310, -165]}}, "conductivity_over_relaxation_time_1e18_per_ohm_m_s": {"300 K": [0.036, 0.35, 3.2, 23], "600 K": [0.028, 0.28, 2.6, 20], "900 K": [0.022, 0.22, 2.1, 17]}, "conductivity_over_relaxation_time_by_axis_1e18_per_ohm_m_s": {"best conducting": {"300 K": [0.051, 0.5, 4.7, 43], "600 K": [0.043, 0.43, 4.3, 38], "900 K": [0.037, 0.37, 3.7, 31]}, "second": {"300 K": [0.039, 0.39, 3.6, 20], "600 K": [0.031, 0.31, 2.8, 17], "900 K": [0.022, 0.22, 2.0, 14]}, "third": {"300 K": [0.017, 0.17, 1.2, 4.8], "600 K": [0.0099, 0.097, 0.84, 5.3], "900 K": [0.0071, 0.07, 0.66, 5.3]}}, "fermi_level_above_the_conduction_band_bottom_eV": {"300 K": [-0.08, -0.01, 0.07, 0.22], "600 K": [-0.23, -0.11, 0.02, 0.2], "900 K": [-0.42, -0.24, -0.06, 0.17]}, "conductivity_mass_in_electron_masses": {"300 K": [0.79, 0.8, 0.88, 1.2], "600 K": [1.0, 1.0, 1.1, 1.4], "900 K": [1.3, 1.3, 1.3, 1.7]}, "seebeck_mass_in_electron_masses": {"300 K": [0.95, 0.99, 1.3, 2.0], "600 K": [1.4, 1.5, 1.6, 1.8], "900 K": [1.6, 1.6, 1.6, 1.6]}, "highest_power_factor_over_relaxation_time_1e10_W_per_m_K2_s": {"300 K": 9.5, "600 K": 23, "900 K": 30}, "doping_at_that_power_factor_per_cm3": {"300 K": 3e+20, "600 K": 4e+20, "900 K": 5e+20}, "seebeck_coefficient_at_that_power_factor_microvolt_per_K": {"300 K": -100, "600 K": -149, "900 K": -172}, "gap_of_these_bands_eV": 6.15}, "structure": {"cell": {"a": 13.417, "b": 8.726, "c": 9.787, "beta": 125.21}, "sites": [["Ga", "4e", 0, 0.189, 0.25], ["Ga", "8f", 0.1909, 0.384, 0.7859], ["B", "4e", 0, 0.6695, 0.25], ["B", "8f", 0.1524, 0.0667, 0.513], ["H", "8f", 0.0141, 0.2524, 0.6602], ["H", "8f", 0.0762, 0.0121, 0.3715], ["H", "8f", 0.0806, 0.2523, 0.1992], ["H", "8f", 0.0838, 0.4204, 0.8467], ["H", "8f", 0.1273, 0.0136, 0.6034], ["H", "8f", 0.1418, 0.477, 0.6268], ["H", "8f", 0.1596, 0.2048, 0.5223], ["H", "8f", 0.2401, 0.2636, 0.1288], ["H", "8f", 0.2494, 0.0243, 0.536]], "relaxed_in": "r²SCAN+rVV10", "starting_structure": "a calculated one from the Materials Project"}, "ground_state": {"method": "r²SCAN+rVV10", "program": "dft", "energy_above_hull_meV_per_atom": 63, "magnetic_order": "none"}, "notes_on_the_results": {"notes": ["The bands are r²SCAN's, corrected by a fit to HSE06's own levels at 35 k-points. Near the edges the fit misses a point that is left out of it by about 2 meV, on average.", "The bands have a gap of 6.15 eV, against a gap of 5.34 eV in r²SCAN with spin–orbit coupling.", "Within 0.3 eV of their bottom, the conduction bands have minima at Γ (one valley), at a point near k = (0, 0.7, 0) (2 valleys, 0.09 eV higher) and at Γ (one valley, 0.21 eV higher). Here k is in the reciprocal axes of the conventional cell. Valleys with a barrier of under 15 meV between them count as one."]}, "run_times": {"this_property": ["r²SCAN single point, 2 runs (48 atoms): 6 s (24 k-points) and 8 s (84 k-points) on 16 vCPUs (AMD EPYC).", "r²SCAN single point with band energies, 3 runs (48 atoms, 24 k-points): from 7 s (bands at 36 k-points) to 10 s (bands at 73 k-points) on 16 vCPUs (AMD EPYC), summing to 25 s.", "r²SCAN+SOC single point with band energies, 6 runs (48 atoms, 24 k-points): from 18 s (bands at 5 k-points) to 84 s (bands at 78 k-points) on 16 vCPUs (Intel Xeon), summing to 4.5 min.", "Gaussian-process model of a hybrid's correction to the bands, 3 runs: 1 to 2 s each on 4 vCPUs (Intel Xeon), summing to 5 s.", "HSE06+SOC single point with band energies, 2 runs (48 atoms, 8 k-points, light settings): 4.5 min (bands at 12 k-points) and 4.8 min (bands at 18 k-points) on 16 vCPUs (Intel Xeon).", "BoltzTraP2, band interpolation and Boltzmann transport (48 atoms, 17 bands, 182 irreducible k-points): 6 s on 4 vCPUs (Intel Xeon).", "BoltzTraP2, band interpolation and search for valleys (48 atoms, 17 bands, 182 irreducible k-points): 3 s on 4 vCPUs (Intel Xeon).", "Together these used 3.9 vCPU-hours."]}}